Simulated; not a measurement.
{"formula": "Li4Ca(BO3)2", "space_group": "Pnnm", "property": "point defect", "of": {"defect": "B vacancy"}, "method": {"name": "r²SCAN supercell at one k-point, searched from several starting structures in PBEsol, corrected for its size, and set against HSE06's band edges", "program": "VASP 6.6.1, with our DFT code for the band edges and the permittivity, and pydefect 0.10.1 for the correction"}, "notes": ["Charges from +3 to −3 were calculated, in a supercell of 104 atoms whose images lie 10.6 Å apart. There, at one mean-value k-point, away from Γ, VASP relaxed 43 defect structures with PBEsol, and then, with r²SCAN, the best at each charge that the defect held. A relaxation stops, often at its first step in the second functional, once it is predicted to gain under 4 meV more in the first or 8 meV in the second, and that gain is counted. One that runs out of steps may have up to 50 meV left. The size correction (after Kumagai and Oba) uses a static permittivity of 5.6 to 11.6 by axis.", "At a charge of −1 or above, the vacancy's holes can bond the anions around it in many ways. So further starting structures brought those anions together, or moved one towards the empty site. The most promising new structures, if any, were also relaxed in r²SCAN, and count where it finds them clearly lower. A still lower one isn't ruled out.", "The remaining notes are on the crystal's structure and ground state.", "The gap in r²SCAN is typically 20 to 30% too narrow, by our tests."], "caution": "Some of these results are doubtful; see the notes after them.", "values": {"host_band_gap_eV": 6.68, "stable_charges": [2, 1, 0, -1, -2, -3], "transition_levels": [{"charges": "+2/+1", "above_valence_band_eV": 0.5, "below_conduction_band_eV": 6.18}, {"charges": "+1/0", "above_valence_band_eV": 2.29, "below_conduction_band_eV": 4.39}, {"charges": "0/-1", "above_valence_band_eV": 2.83, "below_conduction_band_eV": 3.85}, {"charges": "-1/-2", "above_valence_band_eV": 3.5, "below_conduction_band_eV": 3.18}, {"charges": "-2/-3", "above_valence_band_eV": 3.75, "below_conduction_band_eV": 2.94}], "formation_energy_with_fermi_level_at_valence_band_top_eV": {"+2": 0.42, "+1": 0.93, "0": 3.21, "-1": 6.04, "-2": 9.55, "-3": 13.29}, "formation_energy_with_fermi_level_in_mid_gap_eV": 2.7, "growth_for_these_energies": {"favours_the_defect": "most", "chemical_potentials_from_elements_at_0_K_eV": {"B": -6.18}, "in_equilibrium_with": ["O₂ gas at 1000 K and 1 bar", "solid Li₃BO₃ from the Materials Project", "solid CaO from the Materials Project"]}, "opposite_growth": {"chemical_potentials_from_elements_at_0_K_eV": {"B": -0.13}, "in_equilibrium_with": ["solid Li₃BO₃ from the Materials Project", "solid CaB₆ from the Materials Project", "solid LiBO₂ from the Materials Project"], "adds_to_formation_energy_eV": 6.05}, "unpaired_electrons": {"+2": 1, "+1": 0, "0": 1, "-1": 0, "-2": 1, "-3": 0}, "capture_of_a_carrier": {"charge_before": -2, "captures": "hole", "zero_phonon_line_eV": 3.5, "relaxation_energy_eV": 2.41, "mean_phonon_energy_meV": 22, "huang_rhys_factor": 109.0, "classical_barrier_to_nonradiative_capture_eV": 0.12, "emission_peak_if_radiative_eV": 1.09, "emission_width_at_300_K_eV": 0.86}}, "structure": {"cell": {"a": 8.055, "b": 9.211, "c": 3.464}, "sites": [["Li", "4g", 0.169, 0.4523, 0], ["Li", "4g", 0.4854, 0.8019, 0], ["Ca", "2a", 0, 0, 0], ["B", "4g", 0.2274, 0.7098, 0], ["O", "4g", 0.0711, 0.6499, 0], ["O", "4g", 0.2526, 0.8584, 0], ["O", "4g", 0.3647, 0.6188, 0]], "relaxed_in": "r²SCAN", "starting_structure": "a calculated one from the Materials Project"}, "ground_state": {"method": "r²SCAN", "program": "our DFT code", "energy_above_hull_meV_per_atom": 0, "magnetic_order": "none"}, "notes_on_the_results": {"notes": ["Aligned by the mean electrostatic potential, HSE06's valence-band top lies 0.86 eV below r²SCAN's, and its conduction-band bottom 0.32 eV above r²SCAN's, whose gap is 5.50 eV with the supercell's settings. Unless it is said below, a deep level stays put while those edges move, so its depth changes by that edge's shift.", "At a charge of −3, one O atom nearby moves 1.0 Å away from the site, and then has 4 Li at 1.79 to 1.92 Å and 1 Ca at 2.18 Å. At a charge of −2, with one unpaired electron and 92% of the atoms' spin on two O, one Li atom nearby moves 1.0 Å towards the site, and then has 4 O at 1.93 to 2.03 Å. At a charge of −1, its 3 nearest O (at first 1.38 Å away) move by up to 0.4 Å outwards and 0.3 Å inwards, and two O have formed a bond of 1.52 Å. At a charge of 0, with one unpaired electron and 88% of the atoms' spin on two O, one O atom nearby moves 1.0 Å towards the site, and then has 1 O at 1.45 Å. At a charge of +1, one O atom nearby moves 1.0 Å towards the site, and then has 2 O at 1.47 Å.", "At a charge of −2 the defect can capture a hole from the valence-band top, which frees 3.50 eV. The atoms then move, by 9.1 amu^½ Å in mass-weighted distance, and give 2.41 eV to phonons, so the emission peaks at 1.09 eV. Of that relaxation, 0.44 eV is the correction for the cell's size, mostly for the ions' polarisation beyond it. The motion and its forces are only those within the cell. By the forces that set off that motion, the phonons' mean energy is 22 meV, and so the Huang–Rhys factor is 109. That makes the band 0.54 eV wide at half its height in the cold, and 0.86 eV at 300 K. The two states' parabolas cross 0.12 eV up, which is the classical barrier to capture without light. Any error in HSE06's gap passes into these energies. Stiff modes rule the phonons' mean energy, so the Huang–Rhys factor is a lower bound. The hole is taken from its band's edge, though by this method it first traps itself in this crystal, by 1.09 eV, which would lower the zero-phonon line by as much. In our tests in GaN, this method's emission peaks were 0.15 to 0.9 eV too low.", "With the Fermi level at the valence-band top, the formation energy is 2.14 eV at a charge of +3. By these runs that charge is never stable, and in a larger cell the defect may not keep it.", "O₂ is taken as no richer than at 1000 K and 1 bar, and all else is at 0 K. With the Fermi level less than 2.25 eV below the conduction-band bottom its energy is below zero, so it would form until it had pushed the Fermi level back.", "The size correction reaches 2.2 eV, so the energy at a charge of −3 is less sure. The level (+2/+1) lies inside r²SCAN's own valence band, and would leave the gap if it moved with that edge to HSE06's. By this method, the last hole at a charge of +2 is bound hardly more deeply, if at all, than one that traps itself in the perfect crystal, which gains 1.09 eV with its self-interaction avoided. So it may belong or pass to the host, and that charge may not be stable. Its structure at a charge of +2 isn't described here, and may differ by bonds that are broken or made. Only the nearest neighbours are listed, so longer bonds may be left out. HSE06 often makes so wide a gap too narrow, by a few tenths of an eV or, in the widest, by over 2 eV, so levels may lie further from one edge or both than is given, and one just inside the true gap may be missed. The edges' error also passes into the formation energies of charged states, and of those with a shallow or localised carrier."], "on_the_method": {"known_error": "This sort of defect wasn't checked systematically, but donors' levels deeper than 0.1 eV were 0.4 eV from measured ones on average, and anion vacancies' 0.6 eV; formation energies were 0.5 eV off for Schottky and Frenkel pairs, nearly all in halides, and a like calculation of neutral oxygen vacancies was 0.8 eV off."}}, "run_times": {"this_property": ["Our DFT code, r²SCAN single point (26 atoms, 40 k-points): 9 s on 4 vCPUs (Intel Xeon).", "Our DFT code, HSE06 single point with band energies (26 atoms, 24 k-points, bands at 1 k-point): 60 s on 16 vCPUs (Intel Xeon).", "Our DFT code, r²SCAN single point with band energies (26 atoms, 108 k-points, bands at 4 k-points): 11 s on 4 vCPUs (Intel Xeon).", "Our DFT code, r²SCAN DFPT Γ-point phonons, permittivity and Born charges with their ground state (26 atoms, 40 k-points, further k-points of its own for the field's response): 39 s on 16 vCPUs (AMD EPYC).", "pydefect, finite-size charge corrections, 46 runs: 2 to 4 s each on 4 vCPUs, summing to 1.8 min.", "Its runs, timed or not, include those on the perfect crystal, and any on an element, but not those behind its hull of competing phases."]}}